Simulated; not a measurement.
{"material": "amorphous Ti₄₉Nb₂₉Si₁₃Zr₉", "family": "amorphous metals", "design": {"base": "Ti", "second": "Si", "second_percent": 13, "third": "Zr", "third_percent": 9, "fourth": "Nb", "fourth_percent": 29}, "nominal_atomic_percent": {"Nb": 29.0, "Si": 13.0, "Ti": 49.0, "Zr": 9.0}, "method": "One cell of this glass, which learned potentials quenched from the melt and DFT then relaxed. One cell's values scatter about the glass's. So fast a quench leaves more disorder than a real glass has, and the composition may really crystallise or unmix. VASP then calculated the cells in r²SCAN at one k-point, without spin. A cell counts as relaxed if no force is over 0.15 eV/Å. For the moduli, our DFT code relaxed the atoms of this cell further, to a tolerance of 0.01 eV/Å, in r²SCAN at one k-point, at VASP's volume and with spin treated as in VASP. No atom moved by more than 0.03 Å. Our DFT code then relaxed the atoms again under each of six strains, at ±1%. A cell gives no moduli if an atom then moves by over 0.15 Å. One k-point is coarse for a metal, so a finer mesh could move the moduli either way. The moduli are Voigt's averages, an upper bound. Neighbours are counted within the mean of their solid-angle shells, and their means are over the atoms. The mean bond length averages each kind of bond's median. The formation energy is from the elements' crystals and molecules, whose runs had their own cutoff and k-meshes, with no correction.", "check_against_measurements": {"summary": "Against measurements on amorphous metals, this method's mean error, and its root-mean-square error in a change, were: density 3% high and 9% (31 cases); Young's modulus 9% low and 17% (58 cases, and 2 with no value). Over amorphous materials of all sorts, they were 1% high and 2% for 50 bond lengths, and 1% high and 13% for 53 coordination numbers. No formation energy or thermal conductivity was compared. Magnetisations were compared almost only for alloys rich in Fe, Co and Ni. The spins start parallel, so a dilute alloy can keep a moment here and really be no ferromagnet, as Co₄₅Y₅₅ did, with 0.12 T. Moduli for which DFT relaxed the atoms under strain, as here, weren't compared with measurements. In those that were, a learned potential proposed how the atoms shift, which relaxes them less fully, and so gives stiffer values. So this record's method is probably further below measured moduli, on average, than that comparison shows.", "properties": {"density": {"bar": "missed, with an error in a change of 9%, against a bar of 5.5% and 80% for predicting no change", "least_change_taken_as_resolved": "10%"}, "Young's modulus": {"bar": "unchecked", "least_change_taken_as_resolved": "22%"}}}, "atoms_in_the_cell": {"Nb": 28, "Si": 13, "Ti": 48, "Zr": 9}, "density_g_per_cm3": 5.884, "youngs_modulus_gpa": 98.516, "mean_coordination": 12.367, "mean_bond_length_angstrom": 2.939, "formation_energy_ev_per_atom": -0.116, "bulk_modulus_gpa": 129.569, "shear_modulus_gpa": 35.869, "failures": [], "structure_from_the_learned_potential": {"cubic_cell_side_angstrom": 11.997, "positions_angstrom": {"Nb": [[9.413, 8.953, 11.421], [11.221, 0.903, 1.83], [9.581, 2.934, 6.775], [11.541, 0.444, 5.603], [7.862, 9.902, 4.328], [0.914, 4.742, 10.919], [2.778, 8.086, 5.079], [6.498, 0.946, 0.543], [7.636, 7.139, 4.136], [5.728, 8.071, 6.419], [10.143, 5.426, 11.154], [11.443, 7.224, 9.481], [9.58, 0.383, 7.982], [0.62, 9.76, 5.554], [3.901, 10.421, 1.682], [0.741, 5.32, 1.649], [3.303, 4.077, 2.724], [10.412, 3.621, 1.524], [4.125, 1.339, 7.765], [11.452, 4.213, 8.692], [6.294, 6.445, 8.761], [10.197, 7.989, 4.765], [0.256, 7.317, 3.35], [7.607, 6.785, 11.738], [0.892, 9.897, 2.791], [8.024, 4.504, 9.281], [7.727, 3.696, 0.412], [2.297, 3.688, 7.557]], "Si": [[3.143, 5.387, 0.421], [11.04, 8.445, 7.229], [1.587, 5.968, 8.7], [8.736, 7.233, 9.465], [0.554, 3.192, 3.284], [7.428, 2.554, 4.999], [5.966, 4.936, 10.926], [11.135, 10.368, 0.856], [6.309, 11.115, 2.51], [9.826, 10.326, 6.234], [4.1, 7.864, 9.03], [9.202, 1.428, 0.294], [1.891, 9.25, 0.499]], "Ti": [[4.098, 0.526, 11.456], [3.67, 6.143, 7.022], [4.907, 7.473, 11.489], [9.548, 8.712, 2.146], [2.102, 5.167, 4.603], [11.666, 2.354, 11.261], [1.627, 8.578, 8.152], [9.261, 2.509, 9.912], [2.581, 2.417, 10.119], [5.112, 3.962, 8.237], [6.622, 8.51, 1.889], [6.368, 10.106, 11.845], [8.017, 1.362, 2.714], [9.496, 6.207, 1.868], [6.051, 2.311, 10.218], [2.087, 7.289, 10.89], [5.152, 9.212, 4.082], [10.854, 5.075, 4.186], [10.385, 10.886, 3.595], [7.153, 10.697, 7.085], [6.633, 8.965, 9.363], [2.742, 2.163, 4.782], [4.596, 3.168, 0.383], [4.848, 6.244, 4.396], [8.238, 8.169, 6.925], [0.309, 9.573, 10.508], [11.897, 10.831, 8.063], [5.827, 3.141, 2.998], [10.16, 2.332, 4.127], [10.634, 11.802, 10.68], [3.628, 9.816, 10.689], [0.211, 3.226, 5.95], [8.624, 0.383, 5.319], [3.004, 10.969, 4.432], [2.26, 11.684, 9.304], [5.504, 11.525, 9.364], [8.194, 4.366, 3.313], [4.731, 3.39, 5.653], [1.344, 0.613, 3.275], [1.795, 2.656, 0.98], [1.89, 0.378, 6.705], [8.648, 11.09, 1.304], [9.395, 9.806, 8.923], [7.958, 11.869, 10.34], [3.663, 5.207, 9.893], [0.146, 1.607, 8.517], [4.128, 1.094, 2.346], [11.772, 7.658, 0.514]], "Zr": [[5.582, 0.376, 5.017], [6.974, 5.064, 6.137], [3.904, 10.181, 7.212], [9.706, 5.861, 7.095], [3.038, 7.473, 2.177], [7.011, 1.827, 7.606], [5.817, 5.685, 1.727], [0.553, 6.405, 6.329], [1.442, 11.93, 0.122]]}}, "structure_relaxed_by_dft": {"cubic_cell_side_angstrom": 11.975, "positions_angstrom": {"Nb": [[9.449, 8.923, 11.421], [11.222, 0.904, 1.783], [9.598, 2.908, 6.7], [11.534, 0.385, 5.633], [7.804, 9.856, 4.337], [0.932, 4.76, 10.914], [2.733, 8.005, 5.03], [6.477, 0.917, 0.482], [7.636, 7.129, 3.984], [5.728, 8.239, 6.532], [10.088, 5.397, 11.081], [11.453, 7.225, 9.527], [9.546, 0.38, 7.954], [0.609, 9.702, 5.516], [3.897, 10.34, 1.747], [0.71, 5.302, 1.604], [3.376, 4.221, 2.752], [10.401, 3.603, 1.511], [4.096, 1.55, 7.959], [11.427, 4.114, 8.693], [6.248, 6.489, 8.777], [10.145, 7.896, 4.765], [0.215, 7.185, 3.365], [7.571, 6.807, 11.769], [0.915, 9.779, 2.825], [7.992, 4.509, 9.262], [7.733, 3.707, 0.401], [2.268, 3.728, 7.422]], "Si": [[3.152, 5.378, 0.387], [11.021, 8.394, 7.224], [1.554, 5.921, 8.687], [8.716, 7.226, 9.488], [0.556, 3.195, 3.271], [7.401, 2.542, 4.975], [5.958, 4.935, 10.904], [11.1, 10.342, 0.904], [6.28, 11.197, 2.58], [9.802, 10.272, 6.216], [4.123, 8.004, 8.986], [9.178, 1.401, 0.287], [1.867, 9.238, 0.502]], "Ti": [[4.127, 0.56, 11.313], [3.612, 6.235, 7.042], [4.917, 7.458, 11.455], [9.481, 8.688, 2.18], [2.12, 5.048, 4.683], [11.7, 2.326, 11.288], [1.614, 8.519, 8.151], [9.267, 2.469, 9.928], [2.446, 2.409, 10.103], [5.223, 4.114, 8.081], [6.512, 8.58, 1.93], [6.368, 10.113, 11.841], [7.996, 1.444, 2.648], [9.523, 6.144, 1.779], [6.094, 2.343, 10.135], [2.124, 7.292, 10.841], [5.072, 9.245, 4.145], [10.727, 4.96, 4.214], [10.402, 10.862, 3.594], [7.207, 10.678, 7.064], [6.68, 8.967, 9.355], [2.681, 2.217, 4.693], [4.617, 3.114, 0.376], [4.902, 6.25, 4.446], [8.219, 8.072, 6.909], [0.278, 9.584, 10.506], [11.949, 10.793, 7.983], [5.823, 3.153, 2.947], [10.194, 2.197, 4.075], [10.622, 11.782, 10.69], [3.669, 9.844, 10.768], [0.203, 3.16, 5.948], [8.545, 0.322, 5.228], [2.96, 10.964, 4.42], [2.255, 11.678, 9.353], [5.426, 11.447, 9.234], [8.184, 4.357, 3.268], [4.723, 3.361, 5.6], [1.285, 0.609, 3.332], [1.864, 2.704, 1.022], [1.966, 0.449, 6.701], [8.632, 11.091, 1.405], [9.437, 9.794, 8.903], [7.915, 11.826, 10.249], [3.665, 5.087, 9.829], [0.183, 1.537, 8.497], [4.115, 1.057, 2.345], [11.746, 7.651, 0.525]], "Zr": [[5.444, 0.359, 5.15], [7.112, 5.113, 6.081], [3.707, 10.134, 7.095], [9.752, 5.831, 7.229], [3.039, 7.447, 2.16], [6.989, 1.866, 7.547], [5.78, 5.681, 1.715], [0.524, 6.339, 6.336], [1.499, 11.955, 0.208]]}}, "run_times": ["tight r²SCAN relaxation in our DFT code, 6 runs (98 to 102 atoms): 28 to 71 s each on 16 vCPUs (AMD EPYC, Intel Xeon).", "r²SCAN relaxations in our DFT code at a strain of each sign, 33 runs (98 to 102 atoms): 58 to 223 s each on 16 vCPUs (AMD EPYC, Intel Xeon)."]}